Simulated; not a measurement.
{"formula": "FeCuSb", "space_group": "C2/m", "property": "magnetic ground state among collinear orders", "method": {"name": "r²SCAN", "program": "dft", "known_error": "On metals of V to Ni other than oxides and halides in our tests, it told rightly whether a magnet has a net moment or is an antiferromagnet in 82 of 96, made strong magnets' net moments 14% too large on average, and gave moments to 13 of 22 that have no magnetic order. Its competing phases and elements may have used any of our builds. Put on one zero, their energies agreed within 0.13 meV per atom in nine of ten, but about one magnetic run in fifty ended in another state."}, "notes": ["The moments are spins alone, and a site's is that within a sphere whose radius is about 0.4 of its atom's shortest bond.", "A label such as Cu1 counts that element's sites, in the structure's order.", "The values with spin–orbit coupling rest on a further run, with no atom moved and the spins started along c. All the others leave it out.", "r²SCAN puts the magnetic metals Cr, Fe and Co too low in energy beside many of their compounds, so one that has been made can seem unstable, most of all where that element is among its competing phases.", "Plain r²SCAN's moments in the antiferromagnetic metals that we tested were about right where the measured ones are large, but 1 to 2 μB too high where those are about 2 μB or less. Plain r²SCAN also gives moments, small or large, to many metals that have no magnetic order."], "caution": "Some of these results are doubtful; see the notes after them.", "structure": {"cell": {"a": 7.407, "b": 3.97, "c": 7.289, "beta": 112.43}, "sites": [["Fe", "4i", 0.1417, 0, 0.3949], ["Cu", "2a", 0, 0, 0], ["Cu", "2d", 0, 0.5, 0.5], ["Sb", "4i", 0.2475, 0, 0.7867]], "relaxed_in": "r²SCAN", "starting_structure": "a calculated one from the Alexandria database"}, "values": {"magnetic_order": "antiferromagnetic", "kind_of_order_is_decided_in_this_method": true, "net_moment_μB_per_formula_unit": 0.0, "site_moments_μB": {"Fe": [2.68, -2.68], "Cu1": [0.04, -0.04]}, "with_spin_orbit": {"sizes_of_spin_moments_μB": {"Fe": 2.69}}, "without_it_on_the_same_k_points": {"sizes_of_spin_moments_μB": {"Fe": 2.69}}, "list_of_orders": [{"order": "the ground state's order (spins opposed in 1/3 of the Fe–Fe pairs at 2.75 Å and none at 5.38 Å)", "energy_meV_per_magnetic_atom": -15.0}, {"order": "spins opposed in 1/3 of the Fe–Fe pairs at 2.75 Å and all at 5.38 Å", "energy_meV_per_magnetic_atom": -3.5}, {"order": "parallel spins", "energy_meV_per_magnetic_atom": 0}, {"order": "spins opposed in none of the Fe–Fe pairs at 2.75 Å and all at 5.38 Å", "energy_meV_per_magnetic_atom": 11.4}, {"order": "spins opposed in all of the Fe–Fe pairs at 2.75 Å and all at 5.38 Å", "energy_meV_per_magnetic_atom": 108}]}, "measured": ["Measured on CuFeSb (P4/nmm): saturation moment per atom 0.5667 μB (polycrystal, 2 K, SQUID magnetometry)."], "ground_state": {"method": "r²SCAN", "program": "dft", "energy_above_hull_meV_per_atom": 113}, "notes_on_the_results": {"notes": ["By their coarse meshes of k-points, the list's energies can be several meV off.", "The crystal's relaxation began in space group R-3m with 6 atoms in the primitive cell, and didn't keep that symmetry.", "Spins are parallel out to 2.64 Å, and opposed in all of the Fe–Fe pairs at 3.03 Å and in none at 3.97 Å.", "This is the lowest state found from nine collinear starts. The list's distances and energies, per Fe, are from rougher runs with fewer k-points, on the structure relaxed from parallel spins. With the two compared states relaxed and with the full k-points, this state lies 68 meV per Fe below parallel spins. The list leaves out further states, from +128 up.", "This order ends lower than in the list, after a relaxation that strains the crystal by up to 4.9% and shifts atoms by up to 0.11 Å."]}}